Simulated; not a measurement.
{"formula": "BaPdAuSb2", "space_group": "P2_1/m", "property": "plasma frequency and Fermi velocity", "method": {"name": "r²SCAN+rVV10", "program": "The DFT code and BoltzTraP2 26.3.1", "known_error": "In our tests on 28 metals, its plasma frequencies missed the measured ones by 13% in the median and were mostly too high, most of all in the magnets Fe and FeSn, at 1.7 and 2.6 times the measured."}, "notes": ["BoltzTraP2 interpolated the bands from 4732 irreducible k-points. The sums over the Fermi surface are at 300 K, without spin–orbit coupling. The plasma frequency is Drude's, unscreened. All electrons are taken to have one mean free path λ, which isn't calculated. Correlations that make electrons heavier are left out."], "structure": {"cell": {"a": 4.83, "b": 4.801, "c": 10.79, "beta": 90.79}, "sites": [["Ba", "2e", 0.2444, 0.25, 0.247], ["Pd", "2e", 0.2514, 0.25, 0.6163], ["Au", "2e", 0.7832, 0.25, 0.0002], ["Sb", "2e", 0.2772, 0.25, 0.864], ["Sb", "2e", 0.7484, 0.25, 0.5004]], "relaxed_in": "r²SCAN+rVV10", "starting_structure": "a calculated one, made by putting other elements into a structure from the Materials Project or the Crystallography Open Database and relaxing it with the learned potential PET-OMat"}, "values": {"plasma_frequency_eV": 3.78, "rms_fermi_velocity_1e5_m_per_s": 6.28, "resistivity_times_mean_free_path_1e-16_ohm_m2": 23.1, "lowest_plasma_frequency_eV": 2.81, "highest_plasma_frequency_eV": 4.38, "resistivity_times_mean_free_path_along_best_axis_1e-16_ohm_m2": 17.5, "resistivity_times_mean_free_path_along_worst_axis_1e-16_ohm_m2": 39.6}, "ground_state": {"method": "r²SCAN+rVV10", "program": "dft", "energy_above_hull_meV_per_atom": 15, "magnetic_order": "none"}, "notes_on_the_results": {"notes": ["The plasma frequency is 4.38 eV along b, 3.96 at 2° from a and 2.81 at 2° from the normal to the ab plane, with a root mean square of 3.78. On their own k-mesh, these sums have 0.35 states per eV and atom at the Fermi level.", "The resistivity times λ is 17.5 × 10⁻¹⁶ Ω m² along b, 21.2 at 2° from a and 39.6 at 2° from the normal to the ab plane, with a harmonic mean of 23.1."]}, "run_times": {"this_property": ["r²SCAN+rVV10 single point with band energies, 13 runs (10 atoms, 196 k-points): from 9 s (bands at 232 k-points) to 47 s (bands at 1,183 k-points) on 16 vCPUs (AMD EPYC), summing to 6.3 min.", "BoltzTraP2, band interpolation and Boltzmann transport, 4 runs (10 atoms): from 3 s (5 bands, 88 irreducible k-points) to 19 s (6 bands, 1,700 irreducible k-points) on 4 vCPUs (AMD EPYC), summing to 35 s.", "BoltzTraP2, band interpolation and Boltzmann transport (10 atoms, 6 bands, 4,732 irreducible k-points): 61 s on 32 vCPUs (AMD EPYC).", "Together these used 2.3 vCPU-hours."]}}